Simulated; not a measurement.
{"subject": "Diffusion of one W adatom on Ir(111) with a quarter monolayer of C", "series": ["Adatoms on Ir(111) with a quarter monolayer of C, in which the adatom changes", "W adatoms on Ir(111), with a quarter monolayer of an adsorbate, in which the adsorbate changes"], "substrate": "The cell has Ir₆₄C₄ and one adatom, in 10.84 × 10.84 Å at 60°, and is 23.5 Å high. It was cut from the fcc crystal (a = 3.834 Å in r²SCAN+rVV10), with close-packed rows along x, and its lowest 32 atoms are held. The added element's arrangement is a chosen model, p(2×2) and begun in the fcc hollows, and wasn't compared with others, such as mixed, clustered or misfitted ones. The clean slab was relaxed in each semilocal method, also from one random shake, which found nothing lower by over 0.02 eV. The lowest site's slab was also relaxed without its adatom. It ended under that clean slab, by 1.12 eV in r²SCAN+rVV10 (with atoms moved by up to 1.6 Å), 1.15 eV in PBEsol (with atoms moved by up to 1.6 Å) and 1.03 eV in RPBE (with atoms moved by up to 1.6 Å). So there adsorption energies count from that reconstructed layer, which this cell's size may select, and whose arrangement the site may or may not share. The clean surface's other values, the changes from it and the names of places are of the first structure. No other reconstruction was tried, whatever the real face does.", "method": {"r²SCAN+rVV10": "Plane-wave PAW in the DFT code, with a cutoff of 570 eV (the middle of a smooth one), 3 × 3 k-points centred on Γ, Gaussian smearing of 0.15 eV extrapolated to zero, and a dipole correction. Spin is collinear, with a free moment. Each site and saddle is converged to 0.03 eV/Å on DFT's own forces, and each saddle's DFT curvature along its path is negative or nearly zero, unless a doubt says otherwise. Forces had an SCF tolerance of 1e-6 eV an atom, which is looser than the default. Each energy had the default, and the program's search for lower electronic states.", "PBEsol": "Converged in the same way at its own lattice constant (-0.1%), with a cutoff of 420 eV. r²SCAN+rVV10's points didn't give its barriers, so it had a search of its own, from those paths.", "RPBE": "Converged in the same way at its own lattice constant (+1.4%), with a cutoff of 420 eV. Its points began at r²SCAN+rVV10's, and it had no search of its own for other sites or paths.", "search": "The learned potential PET-MAD-S v1.6.0 and then PET-OMAD-S v1.0.0, corrected to this case's 115 r²SCAN+rVV10 points, proposed the structures. From 10 unlike places it found 36 sites and traced 204 paths between sites. Exchange with the surface's atoms isn't covered. Every energy here is DFT's, but which sites a saddle joins, and the stability of each point in other directions, rest on that corrected potential.", "left_out": "The energies have no zero-point or thermal part, and no spin–orbit coupling. The cell is neutral, and the surface has no defects but those named."}, "known_errors": ["No measurement on a strained, capped, alloyed or partly covered metal was compared. Against 87 measured barriers on flat faces, mostly of metals, r²SCAN+rVV10's median error is 26% (0.08 eV), more often too high than too low, which misses our mark of 20%. Between cases that share an adatom or a substrate and differ by over 0.1 eV, it has the right order in 169 of 186 pairs, with a mean error of 47% of the mean difference. The measurements have errors too, and those of different laboratories sometimes differ severalfold. On the 67 that all three have, the median errors are 25% in r²SCAN+rVV10, 26% in PBEsol and 19% in RPBE.", "Against 26 measured adsorption energies of metal atoms, nearly all on metals, r²SCAN+rVV10's median error is 26% (0.53 eV; always guessing the measured median gives 15%), and it binds too strongly in 21. That misses our mark of 10%.", "A harder search from other starts, begun on another potential, was made for 24 random cases of this sort. It changed none of 31 barriers by over 0.03 eV, and 2 more had a value in only one of the searches. Rearranged structures are only met by chance, and it met one over 0.1 eV below the usual search's lowest in 1 of those cases. In one its lowest site was 1.6 eV (20%) higher.", "In 15 random cases on flat metals, two more layers with a finer k-mesh and more vacuum changed barriers by a mean of 0.01 eV (2% of their mean size) and at most 0.03 eV, and adsorption energies by a mean of 0.04 eV (1% or less of their mean size) and at most 0.14 eV. In 1 case the larger cell gave no barrier. In one more the two cells' lowest sites were unlike structures, 2.8 eV apart.", "In 11 random cases on flat metals, a wider cell changed barriers by a mean of 0.01 eV (3% of their mean size) and at most 0.07 eV, and adsorption energies by a mean of 0.04 eV (1% of their mean size) and at most 0.11 eV. In one more the two cells' lowest sites were unlike structures, 1.1 eV apart."], "meanings": "An adsorption energy is from the clean slab and the free atom, and is negative where the atom binds. A barrier for hopping is the highest saddle on the lowest route that was found from the adatom's lowest site to a copy of it, less that site's energy. A structure counts as rearranged, and not as a site, if an atom of the slab has left its place, or if the adatom lies over 2 Å below where it would touch the slab from above (by covalent radii). The capping C isn't counted in that height, so a site may lie between the caps or under them. At a site the C may have moved to the next hollow, but not off the slab.", "doubts": ["Some of these results are doubtful; see the notes after them."], "energies_eV": {"barrier for hopping, in the easiest direction": {"r²SCAN+rVV10": 1.187, "PBEsol": 1.346, "RPBE": 1.085}, "adsorption energy": {"r²SCAN+rVV10": -6.967, "PBEsol": -7.792, "RPBE": -6.348}}, "agreement_between_methods": ["The barrier for hopping spans 0.261 eV among these 3 methods, or 22% of their mean size.", "The adsorption energy spans 1.444 eV among these 3 methods, or 21% of their mean size.", "They agree on the sign of each energy that more than one of them gives."], "rates_per_second": {"about": "At 25, 100, 250 and 400 °C, for crossing one copy of that saddle from the site that its barrier counts from, by transition-state theory with no tunnelling or recrossing. The prefactors haven't been checked against measurements, and an error of 0.1 eV in a barrier changes a rate 49-fold at 25 °C and 5.6-fold at 400 °C.", "hopping, in the easiest direction": {"prefactor": "6.2e12, 7.8e12, 1.1e13, 1.4e13 (assumed to be kT/h, so these rates may be tenfold off or more)", "r²SCAN+rVV10": "5.4e-8, 7.2e-4, 4.0e1, 1.8e4", "PBEsol": "1.1e-10, 5.1e-6, 1.2e0, 1.2e3", "RPBE": "2.8e-6, 1.7e-2, 3.8e2, 1.1e5", "fastest_over_slowest": "2.6e4, 3.4e3, 3.3e2, 90"}}, "routes_in_r²SCAN+rVV10": {"barrier for hopping, in the easiest direction": "Routes of this height span the whole plane. On the corrected potential one of them has 7 moves, of 0.0, 1.0, 1.6, 0.8, 1.6, 1.0 and 0.0 Å, and advances by (-2.7, 4.7) Å. A move of under 0.3 Å is the surface's own rearrangement, such as a dimer's flip."}, "sites_and_saddles_in_r²SCAN+rVV10": {"lowest site": {"nearest_neighbours_A": "1 C at 1.95, 1 C at 1.96, 1 Ir at 2.59, 1 Ir at 2.61, 1 Ir at 2.77", "height_over_the_clean_slab's_outermost_atom_A": 1.05, "most_displaced_atom_of_the_slab": "C, by 1.59 Å, with its neighbours 1 Ir at 1.92, 1 Ir at 1.93, 1 Ir at 1.94 Å", "adatom's_Bader_charge_e": 1.23, "adatom's_Hirshfeld_moment_muB": 1.11, "cell's_moment_muB": 1.25, "change_in_the_work_function_eV": -1.07, "atoms_around_the_adatom_A": "W 0.00 0.00 0.00; C 1.49 1.00 -0.78; C -1.50 0.98 -0.79; Ir 1.37 -0.62 -2.11; Ir -1.41 -0.64 -2.10; Ir -0.01 1.86 -2.05; Ir -0.02 -2.87 -2.16; Ir 2.69 1.78 -2.09; Ir -2.71 1.77 -2.09"}, "saddle of the hop": {"energy_over_the_lowest_site_eV": 1.187, "nearest_neighbours_A": "1 C at 1.93, 1 Ir at 2.31, 1 Ir at 2.50, 1 Ir at 2.64", "height_over_the_clean_slab's_outermost_atom_A": 0.81, "most_displaced_atom_of_the_slab": "C, by 1.55 Å, with its neighbours 2 Ir at 1.93, 1 Ir at 1.95 Å", "adatom's_Bader_charge_e": 1.13, "adatom's_Hirshfeld_moment_muB": 0.0, "change_in_the_work_function_eV": -0.97, "adatom's_rough_share_of_the_motion_along_the_path": 0.23, "atoms_around_the_adatom_A": "W 0.00 0.00 0.00; C -1.90 0.00 -0.38; Ir 0.34 -1.32 -1.86; Ir -1.13 1.18 -1.89; Ir 1.62 1.09 -1.78; C 1.62 2.77 -0.75; Ir -2.44 -1.25 -1.84; Ir 3.00 -1.27 -1.80; Ir 0.24 3.53 -1.87; Ir 0.29 0.34 -4.12"}, "other site 1": {"energy_over_the_lowest_site_eV": 0.107, "nearest_neighbours_A": "1 C at 1.95, 1 C at 1.96, 1 Ir at 2.60, 1 Ir at 2.61, 1 Ir at 2.75", "height_over_the_clean_slab's_outermost_atom_A": 1.05, "most_displaced_atom_of_the_slab": "C, by 1.57 Å, with its neighbours 1 Ir at 1.93, 2 Ir at 1.94 Å", "adatom's_Bader_charge_e": 1.24, "adatom's_Hirshfeld_moment_muB": 1.16, "cell's_moment_muB": 1.5, "change_in_the_work_function_eV": -1.07, "atoms_around_the_adatom_A": "W 0.00 0.00 0.00; C -1.50 0.97 -0.78; C 1.50 0.97 -0.81; Ir -1.39 -0.65 -2.10; Ir 1.40 -0.62 -2.12; Ir 0.00 1.82 -2.06; Ir -0.03 -2.93 -2.06; Ir -2.74 1.75 -2.06; Ir 2.77 1.77 -2.06; C 1.39 -3.77 -1.04"}, "other site 2": {"energy_over_the_lowest_site_eV": 0.148, "nearest_neighbours_A": "1 C at 1.99, 1 C at 2.00, 1 Ir at 2.52, 1 Ir at 2.54, 1 Ir at 2.75, 1 Ir at 2.76", "height_over_the_clean_slab's_outermost_atom_A": 0.89, "most_displaced_atom_of_the_slab": "C, by 1.60 Å, with its neighbours 1 Ir at 1.91, 1 Ir at 1.93, 1 Ir at 1.94 Å", "adatom's_Bader_charge_e": 1.35, "adatom's_Hirshfeld_moment_muB": 0.0, "change_in_the_work_function_eV": -1.07, "atoms_around_the_adatom_A": "W 0.00 0.00 0.00; C -1.50 1.15 -0.62; C 1.50 1.17 -0.61; Ir 1.45 -0.37 -2.03; Ir -1.48 -0.39 -2.02; Ir 0.00 2.03 -1.85; Ir -0.02 -2.40 -1.36; Ir 2.76 2.01 -1.89; Ir -2.77 2.01 -1.89"}, "other site 3": {"energy_over_the_lowest_site_eV": 0.214, "nearest_neighbours_A": "1 C at 2.02, 1 Ir at 2.39, 1 Ir at 2.47, 1 Ir at 2.48, 1 Ir at 2.81", "height_over_the_clean_slab's_outermost_atom_A": 0.88, "most_displaced_atom_of_the_slab": "C, by 1.64 Å, with its neighbours 1 Ir at 1.99, 1 W at 2.02, 1 Ir at 2.05, 1 Ir at 2.13 Å", "adatom's_Bader_charge_e": 1.13, "adatom's_Hirshfeld_moment_muB": 0.0, "change_in_the_work_function_eV": -0.92, "atoms_around_the_adatom_A": "W 0.00 0.00 0.00; C -1.84 0.56 -0.62; Ir 0.95 -1.04 -1.93; Ir -0.43 1.43 -1.96; Ir 2.04 1.23 -0.69; Ir -1.79 -1.04 -1.90; C 3.76 0.44 -0.77; Ir -0.48 -3.34 -1.93; C 2.21 3.12 -0.77; Ir -3.15 1.36 -1.88"}}, "in_the_other_searches": {"PBEsol": {"lowest site": {"nearest_neighbours_A": "1 C at 1.94, 1 C at 1.95, 1 Ir at 2.55, 1 Ir at 2.57, 1 Ir at 2.73", "size_of_the_adatom's_moment_muB": 0.0}, "saddle of the easiest hop": {"nearest_neighbours_A": "1 C at 1.98, 1 Ir at 2.37, 1 Ir at 2.39, 1 Ir at 2.79", "size_of_the_adatom's_moment_muB": 0.0}}}, "clean_surface": {"work_function_eV": {"r²SCAN+rVV10": 5.77, "PBEsol": 5.72, "RPBE": 5.51}, "top_layer's_d_band_centre_from_the_Fermi_level_eV": {"r²SCAN+rVV10": {"Ir": -2.41}}}, "free_atom": {"moment_muB": {"r²SCAN+rVV10": 6.0, "PBEsol": 6.0, "RPBE": 6.0}, "note": "Each is that method's lowest state, while the real atom has 4 unpaired electrons (by ASE's table)."}, "notes_on_the_results": {"doubts": ["The search in r²SCAN+rVV10 and PBEsol stopped at its limit of paths or time, with rival routes untraced, so a barrier may be too high, and the direction that is called the easiest is only the easiest that was found.", "PBEsol converged on a lower saddle than the one given, which the search's last paths don't include, so it may have missed a lower route.", "The search met a structure in which the atom has gone beneath the surface, or displaced or reacted with its atoms, and which is 0.68 eV lower in PBEsol. So any barriers are those of a metastable adatom, and the barrier to that structure, which wasn't calculated, may be lower.", "The methods give the adatom unlike spins at its lowest site, with 1.1 μB in r²SCAN+rVV10, 0.0 μB in PBEsol and 0.6 μB in RPBE."]}, "run_times": ["r²SCAN+rVV10 relaxation of a bulk metal in the DFT code (1 atoms): 12 s on 8 vCPUs (AMD EPYC).", "r²SCAN+rVV10 relaxation of a clean slab (68 atoms): 548 s on 16 vCPUs (AMD EPYC).", "search for sites and paths on the learned potential PET-MAD-S v1.6.0 (69 atoms): 3,524 s on 8 vCPUs (Intel Xeon).", "r²SCAN+rVV10 single points that steer the search in the DFT code, 23 runs (69 atoms): 168 to 1,791 s each on 16 vCPUs (AMD EPYC, AMD EPYC 9755, Intel Xeon, Intel Xeon 6975P-C, Intel Xeon Platinum 8259CL).", "search for sites and paths on the learned potential PET-OMAD-S v1.0.0, corrected to the DFT points so far, 12 runs (69 atoms): 2,785 to 15,484 s each on 16 vCPUs (AMD EPYC, Intel Xeon).", "r²SCAN+rVV10 points that settle a minimum, and its search for lower states, in the DFT code, 5 runs (69 atoms): 918 to 2,502 s each on 16 vCPUs (AMD EPYC, Intel Xeon).", "r²SCAN+rVV10 points that settle a saddle, and its search for lower states, in the DFT code, 6 runs (69 atoms): 1,506 to 3,171 s each on 16 vCPUs (AMD EPYC, Intel Xeon).", "r²SCAN+rVV10 single points that steer the search in the DFT code, 6 runs (69 atoms): 14 to 24 s each on one H100.", "r²SCAN+rVV10 points that settle a saddle, and its search for lower states, in the DFT code, 4 runs (69 atoms): 71 to 88 s each on one H100.", "r²SCAN+rVV10 single point of a clean slab, with the search for lower states, in the DFT code (68 atoms): 1,200 s on 16 vCPUs (Intel Xeon).", "r²SCAN+rVV10 states of a free atom in the DFT code (1 atoms): 43 s on 8 vCPUs (AMD EPYC).", "PBEsol relaxation of a bulk metal in the DFT code (1 atoms): 8 s on 8 vCPUs (AMD EPYC).", "PBEsol relaxation of a clean slab, 2 runs (68 atoms): 50 to 754 s each on 16 vCPUs (Intel Xeon).", "PBEsol single point of a clean slab, with the search for lower states, in the DFT code (68 atoms): 296 s on 16 vCPUs (Intel Xeon).", "PBEsol states of a free atom in the DFT code (1 atoms): 13 s on 8 vCPUs (AMD EPYC).", "PBEsol points that settle a minimum, and its search for lower states, in the DFT code, 4 runs (69 atoms): 40 to 55 s each on one H100.", "PBEsol points that settle a saddle, and its search for lower states, in the DFT code, 7 runs (69 atoms): 33 to 50 s each on one H100.", "PBEsol single points that steer the search in the DFT code, 24 runs (69 atoms): 11 to 24 s each on one H100.", "RPBE relaxation of a bulk metal in the DFT code (1 atoms): 9 s on 8 vCPUs (AMD EPYC).", "RPBE relaxation of a clean slab, 2 runs (68 atoms): 33 to 386 s each on 16 vCPUs (AMD EPYC).", "RPBE single point of a clean slab, with the search for lower states, in the DFT code (68 atoms): 338 s on 16 vCPUs (Intel Xeon 6975P-C).", "RPBE states of a free atom in the DFT code (1 atoms): 13 s on 8 vCPUs (AMD EPYC).", "RPBE points that settle a minimum, and its search for lower states, in the DFT code, 3 runs (69 atoms): 35 to 44 s each on one H100.", "RPBE points that settle a saddle, and its search for lower states, in the DFT code, 3 runs (69 atoms): 43 to 53 s each on one H100.", "r²SCAN+rVV10 relaxation of a clean slab (68 atoms): 15 s on one H100.", "r²SCAN+rVV10 single point of a clean slab, with the search for lower states, in the DFT code (68 atoms): 50 s on one H100.", "PBEsol relaxation of a clean slab (68 atoms): 11 s on one H100.", "PBEsol single point of a clean slab, with the search for lower states, in the DFT code (68 atoms): 26 s on one H100.", "RPBE relaxation of a clean slab (68 atoms): 18 s on one H100.", "RPBE single point of a clean slab, with the search for lower states, in the DFT code (68 atoms): 23 s on one H100."]}